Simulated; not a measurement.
{"formula": "Mg2IrAg2", "space_group": "I4/mmm", "property": "electric field gradients and quadrupole couplings", "method": {"name": "r²SCAN", "program": "dft", "known_error": "These runs use's own PAW data, which differ from the ground state's."}, "notes": ["The gradients are for atoms at rest. Vzz is the tensor's principal value of largest size. A coupling is the size of eQVzz/h, for the isotope's tabulated quadrupole moment Q (Stone, IAEA, INDC(NDS)-0833, 2021).", "Spin–orbit coupling is left out, which can move the gradients at and beside Ir. In our tests it moved some heavy elements' by next to nothing, and Bi's in Bi₂Se₃ by over half."], "caution": "Some of these results are doubtful; see the notes after them.", "structure": {"cell": {"a": 3.17, "c": 16.371}, "sites": [["Mg", "4e", 0, 0, 0.4112], ["Ir", "2a", 0, 0, 0], ["Ag", "4e", 0, 0, 0.1954]], "relaxed_in": "r²SCAN", "starting_structure": "a guess, made by putting other elements into another crystal's structure, and relaxing or resizing it with learned potentials"}, "values": {"sites": {"Mg": {"Vzz_1e21_V_per_m2": 0.86, "asymmetry": 0.0, "isotope": "25Mg", "quadrupole_coupling_size_MHz": 4.16, "highest_NQR_line_MHz": 1.25}, "Ir": {"Vzz_1e21_V_per_m2": 10.7, "asymmetry": 0.0, "Vzz_axis": "along c", "isotope": "191Ir", "quadrupole_coupling_size_MHz": 211, "highest_NQR_line_MHz": 106}, "Ag": {"Vzz_1e21_V_per_m2": -3.82, "asymmetry": 0.0}}}, "ground_state": {"method": "r²SCAN", "program": "dft", "energy_above_hull_meV_per_atom": 4, "magnetic_order": "none"}, "notes_on_the_results": {"notes": ["By Löwdin's projections in the DFT code, Ir's d orbitals hold 8.68 electrons, and dxy + dx²−y² − (dxz + dyz)/2 − dz² is −0.09, with z along the axis of Vzz. These counts move charge from anions to cations, so they compare only between sites with like neighbours, and to about 0.03 electron. A positive imbalance makes Vzz more positive, but uneven p orbitals, which aren't counted, often outweigh it.", "The gradient at Ir is less sure than the known error says.", "At Mg and Ag, a coarser mesh of k-points may change the gradient by up to a quarter, or by 0.04 × 10²¹ V/m² where it is small."]}, "run_times": {"this_property": ["r²SCAN single point with electric field gradients (5 atoms, 5,400 k-points): 37 s on 4 vCPUs (Intel Xeon).", "r²SCAN single point with electric field gradients on a coarser k-mesh as a check (5 atoms, 2,304 k-points): 20 s on 4 vCPUs (Intel Xeon).", "r²SCAN single point (5 atoms, 1,024 k-points): 12 s on 4 vCPUs (AMD EPYC).", "Together these used 4.6 vCPU-minutes."]}}